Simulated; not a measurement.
{"formula": "Sc3InO2", "space_group": "Pmmn", "property": "band gap", "method": {"name": "HSE06, without phonons or spin–orbit coupling, but for the values that name the coupling", "program": "dft", "known_error": "In our tests HSE06 closed several narrow gaps, of up to 0.3 eV, and an optical one of 0.75 eV. A zero can also be false where the real crystal has a lower symmetry."}, "notes": ["The calculation keeps the crystal's symmetry, so it could miss a gap that needs orbitals or charges to order, or atoms to pair."], "values": {"band_gap_eV": 0.0, "band_gap_with_spin_orbit_eV": 0.0}, "structure": {"origin_choice": 2, "cell": {"a": 3.508, "b": 10.63, "c": 5.785}, "sites": [["Sc", "2a", 0.25, 0.25, 0.1911], ["Sc", "4e", 0.25, 0.0222, 0.7734], ["In", "2b", 0.25, 0.75, 0.3769], ["O", "4e", 0.25, 0.0641, 0.1231]], "relaxed_in": "r²SCAN", "starting_structure": "a calculated one from the Alexandria database"}, "ground_state": {"method": "r²SCAN", "program": "dft", "energy_above_hull_meV_per_atom": 74, "band_gap_eV": 0.0, "magnetic_order": "none"}, "notes_on_the_results": {"notes": ["When HSE06 is made self-consistent with spin–orbit coupling, there is still no gap."]}, "run_times": {"this_property": ["HSE06 single point with band energies (12 atoms, 72 k-points, bands at 11 k-points): 2.6 min on 16 vCPUs (AMD EPYC).", "r²SCAN+SOC single point with band energies (12 atoms, 120 k-points, with a search for the band edges over many further k-points): 21 s on 16 vCPUs (AMD EPYC).", "HSE06+SOC single point with band energies (12 atoms, 72 k-points, bands at 5 k-points): 9.9 min on 32 vCPUs (AMD EPYC).", "Together these used 6.1 vCPU-hours."]}}